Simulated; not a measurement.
{"formula": "AlTaO4", "space_group": "C2/m", "property": "shifts of the vibrations at Γ with pressure", "method": {"name": "harmonic modes at Γ, from force constants by perturbation theory in r²SCAN, in cells with 2% less and more volume, with the shape and atoms relaxed", "program": "The DFT code, with our own scripts for the modes and their slopes", "known_error": "In our tests on 14 insulators without moments, half of 62 measured slopes, all under 10 cm⁻¹ per GPa, were met within 0.4, and nine in ten within 1.1."}, "notes": ["A Grüneisen parameter is −d ln ν/d ln V, and a slope is that times the frequency over the bulk modulus, both at zero pressure and 0 K.", "In our tests, two codes' Grüneisen parameters differed by up to 0.15 for lines above 170 cm⁻¹, and mostly by up to 0.4 for those from 90 to 150, and none under 90 was compared. For a line near 90 cm⁻¹ that pressure softens fast, they were −5.9 and −4.4.", "Polar modes are taken at their transverse frequencies.", "The cell's angles change too, so the axes' changes needn't add up to the volume's.", "The values leave out spin–orbit coupling.", "The remaining notes are on the crystal's structure and ground state.", "A real form can lie above another if it is made at high pressure or temperature. DFT can also misrank two forms, as r²SCAN puts rutile above anatase, and hcp Co above bcc.", "In a wide-gap oxide of Ti, V, Nb, Ta, Mo or W, the gap in r²SCAN is typically 0 to 15% below the measured edge of absorption, by our tests."], "structure": {"cell": {"a": 12.131, "b": 3.779, "c": 6.457, "beta": 107.69}, "sites": [["Al", "4i", 0.2009, 0, 0.3208], ["Ta", "4i", 0.1057, 0, 0.7334], ["O", "4i", 0.0576, 0, 0.3646], ["O", "4i", 0.1413, 0, 0.026], ["O", "4i", 0.2623, 0, 0.642], ["O", "4i", 0.3585, 0, 0.2974]], "relaxed_in": "r²SCAN", "starting_structure": "a measured one from the Crystallography Open Database"}, "values": {"highest_mode_slope_cm-1_per_GPa": 5.5, "highest_mode_gruneisen_parameter": 1.16, "least_gruneisen_parameter_of_modes_from_50_cm-1": -0.87, "modes": [{"frequency_cm-1": 97, "symmetry": "Bg", "allowed_in": "Raman", "gruneisen_parameter": 0.5, "slope_cm-1_per_GPa": 0.2, "kinetic_energy_and_motion": "Ta 93%"}, {"frequency_cm-1": 136, "symmetry": "Ag", "allowed_in": "Raman", "gruneisen_parameter": 0.6, "slope_cm-1_per_GPa": 0.4, "kinetic_energy_and_motion": "Ta 87%"}, {"frequency_cm-1": 171, "symmetry": "Ag", "allowed_in": "Raman", "gruneisen_parameter": 0.28, "slope_cm-1_per_GPa": 0.2, "kinetic_energy_and_motion": "Ta 68%, O 23%"}, {"frequency_cm-1": 203, "symmetry": "Ag", "allowed_in": "Raman", "gruneisen_parameter": -0.69, "slope_cm-1_per_GPa": -0.7, "kinetic_energy_and_motion": "O 80%, Ta 16%"}, {"frequency_cm-1": 207, "symmetry": "Au", "allowed_in": "infrared", "gruneisen_parameter": 0.79, "slope_cm-1_per_GPa": 0.8, "kinetic_energy_and_motion": "Al 38%, O 33%, Ta 29%"}, {"frequency_cm-1": 241, "symmetry": "Bg", "allowed_in": "Raman", "gruneisen_parameter": -0.3, "slope_cm-1_per_GPa": -0.4, "kinetic_energy_and_motion": "O 86%"}, {"frequency_cm-1": 255, "symmetry": "Bu", "allowed_in": "infrared", "gruneisen_parameter": -0.87, "slope_cm-1_per_GPa": -1.1, "kinetic_energy_and_motion": "O 77%, Ta 16%"}, {"frequency_cm-1": 280, "symmetry": "Au", "allowed_in": "infrared", "gruneisen_parameter": -0.55, "slope_cm-1_per_GPa": -0.8, "kinetic_energy_and_motion": "O 96%"}, {"frequency_cm-1": 283, "symmetry": "Bg", "allowed_in": "Raman", "gruneisen_parameter": -0.59, "slope_cm-1_per_GPa": -0.8, "kinetic_energy_and_motion": "O 97%"}, {"frequency_cm-1": 313, "symmetry": "Bu", "allowed_in": "infrared", "gruneisen_parameter": 0.23, "slope_cm-1_per_GPa": 0.4, "kinetic_energy_and_motion": "O 94%"}, {"frequency_cm-1": 324, "symmetry": "Au", "allowed_in": "infrared", "gruneisen_parameter": -0.15, "slope_cm-1_per_GPa": -0.2, "kinetic_energy_and_motion": "O 66%, Al 33%"}, {"frequency_cm-1": 341, "symmetry": "Bu", "allowed_in": "infrared", "gruneisen_parameter": 1.35, "slope_cm-1_per_GPa": 2.3, "kinetic_energy_and_motion": "O 65%, Al 24%"}, {"frequency_cm-1": 341, "symmetry": "Bg", "allowed_in": "Raman", "gruneisen_parameter": 1.18, "slope_cm-1_per_GPa": 2.0, "kinetic_energy_and_motion": "Al 80%, O 18%"}, {"frequency_cm-1": 352, "symmetry": "Ag", "allowed_in": "Raman", "gruneisen_parameter": 0.31, "slope_cm-1_per_GPa": 0.5, "kinetic_energy_and_motion": "O 87%"}, {"frequency_cm-1": 368, "symmetry": "Bu", "allowed_in": "infrared", "gruneisen_parameter": 0.7, "slope_cm-1_per_GPa": 1.3, "kinetic_energy_and_motion": "O 80%, Ta 17%"}, {"frequency_cm-1": 391, "symmetry": "Bu", "allowed_in": "infrared", "gruneisen_parameter": 1.16, "slope_cm-1_per_GPa": 2.2, "kinetic_energy_and_motion": "O 59%, Al 30%"}, {"frequency_cm-1": 424, "symmetry": "Ag", "allowed_in": "Raman", "gruneisen_parameter": 1.35, "slope_cm-1_per_GPa": 2.8, "kinetic_energy_and_motion": "O 51%, Al 44%"}, {"frequency_cm-1": 436, "symmetry": "Ag", "allowed_in": "Raman", "gruneisen_parameter": 2.02, "slope_cm-1_per_GPa": 4.4, "kinetic_energy_and_motion": "O 56%, Al 43%; stretches Al–O"}, {"frequency_cm-1": 453, "symmetry": "Ag", "allowed_in": "Raman", "gruneisen_parameter": 1.38, "slope_cm-1_per_GPa": 3.1, "kinetic_energy_and_motion": "O 84%; stretches Al–O"}, {"frequency_cm-1": 466, "symmetry": "Ag", "allowed_in": "Raman", "gruneisen_parameter": 1.3, "slope_cm-1_per_GPa": 3.0, "kinetic_energy_and_motion": "O 60%, Al 30%"}, {"frequency_cm-1": 469, "symmetry": "Bu", "allowed_in": "infrared", "gruneisen_parameter": 2.25, "slope_cm-1_per_GPa": 5.2, "kinetic_energy_and_motion": "Al 53%, O 45%; stretches Al–O"}, {"frequency_cm-1": 493, "symmetry": "Au", "allowed_in": "infrared", "gruneisen_parameter": 3.25, "slope_cm-1_per_GPa": 8.0, "kinetic_energy_and_motion": "O 84%, Al 15%; stretches Al–O"}, {"frequency_cm-1": 503, "symmetry": "Bu", "allowed_in": "infrared", "gruneisen_parameter": 1.74, "slope_cm-1_per_GPa": 4.3, "kinetic_energy_and_motion": "O 62%, Al 35%; stretches Al–O"}, {"frequency_cm-1": 514, "symmetry": "Ag", "allowed_in": "Raman", "gruneisen_parameter": 0.85, "slope_cm-1_per_GPa": 2.2, "kinetic_energy_and_motion": "O 95%; stretches Ta–O"}, {"frequency_cm-1": 558, "symmetry": "Bu", "allowed_in": "infrared", "gruneisen_parameter": 1.08, "slope_cm-1_per_GPa": 3.0, "kinetic_energy_and_motion": "O 76%, Al 23%"}, {"frequency_cm-1": 569, "symmetry": "Bg", "allowed_in": "Raman", "gruneisen_parameter": 2.48, "slope_cm-1_per_GPa": 7.0, "kinetic_energy_and_motion": "O 94%; stretches Al–O and Ta–O"}, {"frequency_cm-1": 573, "symmetry": "Ag", "allowed_in": "Raman", "gruneisen_parameter": 0.93, "slope_cm-1_per_GPa": 2.6, "kinetic_energy_and_motion": "O 64%, Al 32%"}, {"frequency_cm-1": 702, "symmetry": "Au", "allowed_in": "infrared", "gruneisen_parameter": 1.79, "slope_cm-1_per_GPa": 6.2, "kinetic_energy_and_motion": "O 98%; stretches Ta–O"}, {"frequency_cm-1": 734, "symmetry": "Bg", "allowed_in": "Raman", "gruneisen_parameter": 1.58, "slope_cm-1_per_GPa": 5.8, "kinetic_energy_and_motion": "O 99%; stretches Ta–O and Al–O"}, {"frequency_cm-1": 806, "symmetry": "Ag", "allowed_in": "Raman", "gruneisen_parameter": 1.62, "slope_cm-1_per_GPa": 6.5, "kinetic_energy_and_motion": "O 95%; stretches Ta–O and Al–O"}, {"frequency_cm-1": 820, "symmetry": "Bu", "allowed_in": "infrared", "gruneisen_parameter": 1.42, "slope_cm-1_per_GPa": 5.8, "kinetic_energy_and_motion": "O 97%; stretches Ta–O"}, {"frequency_cm-1": 945, "symmetry": "Ag", "allowed_in": "Raman", "gruneisen_parameter": 1.23, "slope_cm-1_per_GPa": 5.8, "kinetic_energy_and_motion": "O 96%; stretches Ta–O and Al–O"}, {"frequency_cm-1": 954, "symmetry": "Bu", "allowed_in": "infrared", "gruneisen_parameter": 1.16, "slope_cm-1_per_GPa": 5.5, "kinetic_energy_and_motion": "O 97%; stretches Ta–O and Al–O"}], "bulk_modulus_GPa": 201, "percent_change_of_axes_for_1_percent_of_volume": {"a": 0.37, "b": 0.32, "c": 0.29}}, "ground_state": {"method": "r²SCAN", "program": "dft", "energy_above_hull_meV_per_atom": 7, "magnetic_order": "none"}, "notes_on_the_results": {"notes": ["A separate calculation of its harmonic spectrum, by frozen waves, found no imaginary mode at its own wavevectors.", "The remaining notes are on the crystal's structure and ground state.", "The crystal lies 7 meV per atom above another structure of this formula, a measured one (COD 9004254) in space group Pbcn."]}, "run_times": {"this_property": ["r²SCAN relaxation in a fixed cell, 5 runs (12 atoms, 288 k-points): from 20 s (5 steps) to 76 s (6 steps) on 4 vCPUs, summing to 3.6 min.", "r²SCAN relaxation in a fixed cell, 2 runs (12 atoms, 288 k-points): 10 s (4 steps) and 16 s (3 steps) on 16 vCPUs (AMD EPYC).", "r²SCAN DFPT Γ-point phonons with their ground state, 3 runs (12 atoms, 72 k-points): 14 to 25 s each on 16 vCPUs (AMD EPYC), summing to 57 s.", "Together these used 36 vCPU-minutes."]}}